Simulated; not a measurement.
{"formula": "MoTe2", "space_group": "P-6m2", "property": "point defect", "of": {"defect": "Te vacancy", "site": ["Te", "2h", "1/3", "2/3", 0.0624]}, "method": {"name": "r²SCAN+rVV10 supercell at one k-point, searched from several starting structures in PBEsol, corrected for its size, and set against HSE06's band edges", "program": "VASP 6.6.1, with our DFT code for the band edges and the permittivity, and pydefect 0.10.1 for the correction", "known_error": "Seven anion vacancies' levels were 0.6 eV from measured ones on average; formation energies were 0.5 eV off for Schottky and Frenkel pairs, nearly all in halides, and a like calculation of neutral oxygen vacancies was 0.8 eV off."}, "notes": ["The remaining notes are on the crystal's structure and ground state.", "Without spin–orbit coupling, a narrow gap in r²SCAN+rVV10 of a compound of Sb, Te, Hg or Tl can be too wide as well as too narrow."], "caution": "Some of these results are doubtful; see the notes after them.", "structure": {"cell": {"a": 3.547, "c": 28.715}, "sites": [["Mo", "1a", 0, 0, 0], ["Mo", "1d", "1/3", "2/3", 0.5], ["Mo", "2g", 0, 0, 0.2523], ["Te", "2g", 0, 0, 0.4376], ["Te", "2h", "1/3", "2/3", 0.0624], ["Te", "2i", "2/3", "1/3", 0.1899], ["Te", "2i", "2/3", "1/3", 0.3147]], "relaxed_in": "r²SCAN+rVV10", "starting_structure": "a calculated one from the Open Quantum Materials Database"}, "values": {"host_band_gap_eV": 1.27, "stable_charges": [0, -1, -2], "transition_levels": [{"charges": "0/-1", "above_valence_band_eV": 0.85, "below_conduction_band_eV": 0.43}, {"charges": "-1/-2", "above_valence_band_eV": 1.07, "below_conduction_band_eV": 0.2}], "formation_energy_with_fermi_level_at_valence_band_top_eV": {"0": 2.48, "-1": 3.32, "-2": 4.39}, "formation_energy_with_fermi_level_in_mid_gap_eV": 2.48, "growth_for_these_energies": {"favours_the_defect": "most", "chemical_potentials_from_elements_at_0_K_eV": {"Te": -0.32}, "in_equilibrium_with": ["solid Mo₃Te₄ from the Materials Project"]}, "opposite_growth": {"chemical_potentials_from_elements_at_0_K_eV": {"Te": 0.0}, "in_equilibrium_with": ["elemental Te"], "adds_to_formation_energy_eV": 0.32}, "unpaired_electrons": {"0": 0, "-1": 1, "-2": 0}, "capture_of_a_carrier": {"charge_before": -1, "captures": "hole", "zero_phonon_line_eV": 0.85, "relaxation_energy_eV": 0.08, "mean_phonon_energy_meV": null, "huang_rhys_factor": null, "classical_barrier_to_nonradiative_capture_eV": null, "emission_peak_if_radiative_eV": 0.76, "emission_width_at_300_K_eV": 0.15}}, "ground_state": {"method": "r²SCAN+rVV10", "program": "our DFT code", "energy_above_hull_meV_per_atom": 8, "magnetic_order": "none"}, "notes_on_the_results": {"notes": ["Charges from +2 to −2 were calculated, in a supercell of 108 atoms whose images lie 10.6 Å apart. There, at one mean-value k-point, away from Γ, VASP relaxed 13 defect structures with PBEsol, and then, with r²SCAN+rVV10, the best at each charge that the defect held. A relaxation stops, often at its first step in the second functional, once it is predicted to gain under 4 meV more in the first or 8 meV in the second, and that gain is counted. One that runs out of steps may have up to 50 meV left. The size correction (after Kumagai and Oba) uses a static permittivity taken as 8 to 20 by axis. In our DFT code's perturbation theory with r²SCAN a polar vibration is too near zero in frequency to fix the permittivity, and that vibration is taken as real and very soft. Of three sites it is on the one that is lowest at a charge of +2, by 0.06 and 0.07 eV in PBEsol. Its other charges were started only there, and on another site its levels may differ. Of the four sites that Te has, only three were calculated.", "Aligned by the mean electrostatic potential, HSE06's valence-band top lies 0.22 eV below r²SCAN+rVV10's, and its conduction-band bottom 0.12 eV above r²SCAN+rVV10's, whose gap is 0.93 eV with the supercell's settings. These values leave out spin–orbit coupling, which narrows the ground state's gap by 0.02 eV. Unless it is said below, a deep level stays put while those edges move, so its depth changes by that edge's shift.", "At a charge of 0, its 3 nearest Mo (at first 2.72 Å away) move about 0.1 Å inwards. At a charge of −1, with one unpaired electron and 82% of the atoms' spin on three Mo, its 3 nearest Mo (at first 2.72 Å away) move about 0.05 Å inwards. At a charge of −2, its 3 nearest Mo (at first 2.72 Å away) move by under 0.05 Å on average.", "At a charge of −1 the defect can capture a hole from the valence-band top, which frees 0.85 eV. The atoms then move, by 2.1 amu^½ Å in mass-weighted distance, and give 0.08 eV to phonons, so the emission peaks at 0.76 eV. They relax too little within the cell for the phonons' energy to be told from noise, but by a classical estimate the band is 0.15 eV wide at half its height at 300 K. As it came, that energy is 19 meV, for a Huang–Rhys factor of 4.3, which is only for information. The two states' parabolas cross 1.8 eV up, which is the classical barrier to capture without light. Any error in HSE06's gap passes into these energies. With so little relaxation the barrier can't be told from noise either. In our tests in GaN, this method's emission peaks were 0.15 to 0.9 eV too low.", "That near the conduction-band bottom, and at so high a charge, (−1/−2) may not lie in the gap at all, given the error of the correction for the cell's size.", "The charge −1 is stable by only 0.11 eV, which is within this method's error, so it may not be stable at all.", "The remaining notes are on the crystal's structure and ground state.", "The crystal lies 8 meV per atom above another structure of this formula, a measured one (COD 9009147) in space group P6_3/mmc."]}, "run_times": {"this_property": ["Our DFT code, r²SCAN single point, 2 runs (12 atoms): 7 s (49 k-points) and 28 s (242 k-points) on 4 vCPUs (AMD EPYC).", "Our DFT code, r²SCAN single point with band energies, 3 runs (12 atoms, 49 k-points): from 10 s (bands at 14 k-points) to 16 s (bands at 39 k-points) on 4 vCPUs (AMD EPYC), summing to 38 s.", "Our DFT code, HSE06 single point with band energies (12 atoms, 64 k-points, bands at 2 k-points): 2.1 min on 16 vCPUs (Intel Xeon).", "Our DFT code, r²SCAN single point with band energies (12 atoms, 64 k-points, bands at 4 k-points): 16 s on 4 vCPUs (Intel Xeon).", "Our DFT code, r²SCAN DFPT Γ-point phonons, permittivity and Born charges with their ground state (12 atoms, 162 k-points, further k-points of its own for the field's response): 2.2 min on 16 vCPUs (Intel Xeon).", "pydefect, finite-size charge corrections, 13 runs: 2 to 4 s each on 4 vCPUs, summing to 37 s.", "Its runs, timed or not, include those on the perfect crystal, and any on an element, but not those behind its hull of competing phases."]}}